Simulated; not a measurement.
{"formula": "BaCdBe2Cl8", "space_group": "R-3", "property": "band gap", "method": {"name": "HSE06, without phonons or spin–orbit coupling, but for the values that name the coupling", "program": "dft"}, "notes": ["Coordinates of k are in the reciprocal axes of the conventional cell."], "structure": {"cell": {"a": 6.044, "c": 26.05}, "sites": [["Ba", "3a", 0, 0, 0], ["Cd", "3b", 0, 0, 0.5], ["Be", "6c", 0, 0, 0.2499], ["Cl", "6c", 0, 0, 0.3272], ["Cl", "18f", 0.0056, 0.3548, 0.4397]], "relaxed_in": "r²SCAN", "starting_structure": "a calculated one from the Alexandria database"}, "values": {"band_gap_eV": 5.62, "gap_type": "direct", "valence_top_at": "zone-boundary point k = (0, 0.5, 1)", "conduction_bottom_at": "zone-boundary point k = (0, 0.5, 1)", "least_direct_gap_eV": 5.62, "band_gap_with_spin_orbit_eV": 5.62}, "ground_state": {"method": "r²SCAN", "program": "dft", "energy_above_hull_meV_per_atom": 22, "band_gap_eV": 4.76, "magnetic_order": "none"}, "notes_on_the_results": {"notes": ["The valence bands are as high at a point near k = (0.19, 0.38, 1.17), to within 0.01 eV.", "Spin–orbit coupling doesn't change the gap in r²SCAN on this structure, and so is taken not to change HSE06's."], "on_the_method": {"known_error": "In our tests on ten ionic halides to which it gave 4 to 6 eV, HSE06 was 1.1 to 2.6 eV narrower than the measured band gap."}}, "run_times": {"this_property": ["HSE06 single point with band energies (12 atoms, 25 k-points, bands at 4 k-points): 16 s on 16 vCPUs (Intel Xeon).", "r²SCAN+SOC single point with band energies (12 atoms, 32 k-points, with a search for the band edges over many further k-points): 11 s on 16 vCPUs (Intel Xeon).", "Together these used 7.2 vCPU-minutes.", "Of these, the runs added for a study of the band edges with spin–orbit coupling (methods run: r²SCAN+SOC) used 2.9 vCPU-minutes.", "A calculation may also rest on runs that weren't added for it."]}}